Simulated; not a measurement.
{"title": "On LaF₃(0001), SiF₂Cl₂ hands one Cl to one La atom, and leaves with one of the surface's halogen atoms", "sort": "barrier of a ligand exchange", "process": "A model of a step in thermal atomic layer etching. Materials and reagents are varied systematically, so this pair needn't be a known or workable etch.", "equation": "F* + SiF₂Cl₂ → Cl* + SiF₃Cl", "notation": "A star marks what is bound to the surface. Each gas is the one written molecule, though some would condense or form dimers, as those of Al and Ga do strongly.", "surface": "LaF₃(0001). The reacting atom is one of the top La atoms, chosen for its low coordination. It starts with 9 F as neighbours, of which no F is terminal. Only paths that hand the ligand to that atom were searched.", "series": [{"series": "On fluorides and fluorinated surfaces, SiF₂Cl₂ hands one Cl to a metal atom, and leaves with one of the surface's halogen atoms", "what_changes": "the surface", "here": "LaF₃(0001)"}, {"series": "On LaF₃(0001), a reagent hands one Cl to one La atom, and leaves with one of the surface's halogen atoms", "what_changes": "the reagent", "here": "SiF₂Cl₂"}, {"series": "On LaF₃(0001), a compound of Si hands one Cl to one La atom, and leaves with one of the surface's halogen atoms", "what_changes": "the ligands that stay", "here": "SiF₂Cl₂"}], "method": {"slab": "The slab was cut from the crystal, at r²SCAN+rVV10's lattice, as a stoichiometric and nonpolar one whose ending the learned potential PET-MAD chose. Both its sides were relaxed in r²SCAN+rVV10 before its lowest atoms were held. For this record DFT relaxed all but the 24 held atoms of the slab's 108 (La₂₇F₈₁), in a periodic cell of 12.39 by 12.39 Å at 60° (1.33 nm²) that is 27.5 Å high.", "dft": "Plane-wave PAW DFT, with a cutoff of 570 eV (around which the plane waves fade out), the Γ point alone, Gaussian smearing of 0.02 eV and a dipole correction. Each gas is one molecule in a box, at the same cutoff. Structures were converged on r²SCAN+rVV10's own forces, to 0.03 eV/Å unless a doubt says otherwise, by our optimiser, in which a learned potential only chooses the next point. Each energy is then a single point with a search for lower electronic states, magnetic ones included. The values in HSE06-D3(BJ), rev-vdW-DF2, RPBE and ωB97M-V are such single points on r²SCAN+rVV10's structures, and not those methods' own minima or saddles. RPBE has no dispersion term, so can put a state that dispersion binds, as it does a large adsorbed molecule, far too high.", "search": "Paths were searched with the potential PET-MAD (PET-MAD-S 1.6, learned from r²SCAN without spin), with D3(BJ) added. From 32 choices of reacting atoms it relaxed 204 poses with the bonds half made, tried to climb from 32 of them to saddles, and drove the bonds from 20 other starts, and found 29 paths, repeats included. The choices were of these sorts: Si goes to a bridging F of the same La atom; Si goes to a bridging F that isn't bonded to that La atom. 6 of the lowest paths were then tried in DFT. The record gives one that runs downhill from the gas if there is one, and otherwise the lowest, preferring those without side reactions. Each saddle has a negative curvature in DFT, and was followed down on both sides. A lower path, or another reaction altogether, may exist. Any barrier between the gas and the path's start wasn't searched for in DFT. Where a path's products lie above its saddle, it was ranked mostly by their energy in the potential. The potential also searched for deeper bound states, from about 30 starts in which the ligand had already passed.", "zero_point_terms": "They are harmonic, from the vibrations of 8 atoms at and around the reacting bonds, with all the others held.", "warnings": "The optimiser's points go through the program's interface for dynamics, which can warn of a trajectory's energy whenever the search jumps to an unrelated structure. A real change of electronic state at a given structure shows against its single point, and is then listed as a doubt."}, "known_errors": ["This sort missed our check against the temperatures at which chlorosilanes begin to exchange Cl for F on fluoride powders, which tests only an order. Over 14 cases, the path's highest point over the free reagent in r²SCAN+rVV10 put 16 of 22 like pairs (73%) in the measured order, where the mark was 75% and chance gives 50%. No other reagent or sort of surface was tested. Si(CH₃)₄, which doesn't react, lay above SiCl₄ on 5 of the 5 fluorides that have both values, where the mark was 5 of 6. No single step's measured barrier was found.", "A search with twice the effort and another seed led DFT to a highest saddle or a product over 0.1 eV lower in 8 of 28 repeated cases (by up to 1.19 eV), and to another sort of outcome in 3. On bare oxides alone, it found a lower one in 4 of 7. A finer k-mesh changed 14 cases' energies by 0.003 eV on average (0.4% of their mean size), and by at most 0.01.", "Molecules and crystals passed our check of the changes between like cases, against measured or tabulated enthalpies, which include the vibrations that these energies lack. r²SCAN+rVV10's mean errors, with their shares of the enthalpies' mean size, were 0.17 eV (5%) for 19 sublimations of halides, 0.10 eV (9%) for 13 gaseous dimers and adducts, 0.31 eV (33%) for 9 gas reactions that each exchange two to four F for Cl (half of it from InF₃ alone) and 0.33 eV (35%) for 4 reactions that form gaseous acetylacetonates. In the first two groups its values mostly lie above the enthalpies. On r²SCAN+rVV10's structures the four shares were 4, 8, 50 and 52% in HSE06-D3(BJ); 11, 10, 39 and 46% in rev-vdW-DF2; 43, 42, 41 and 53% in RPBE; 4, 5, 35 and 24% in ωB97M-V.", "Energies are electronic ones, extrapolated to no smearing, with no zero-point, thermal or entropy terms and no spin–orbit coupling. They hold for this slab and coverage, and the slab's size wasn't varied for this case."], "doubts": ["Some of these results are doubtful; see the notes after them."], "reacting_bonds": {"site_and_mechanism": "Si goes to a bridging F of the same La atom", "bonds_to_form": ["Cl113–La27", "Si109–F98"], "bonds_to_break": ["Si109–Cl113"], "bonds_free_to_break_or_stay": ["F98–La27"]}, "outcome": "One saddle was found on the path. This path's largest rise is from the path's end to the products apart. Off this path, a larger rise is the leaving molecule's desorption (with any later settling of the surface), after the exchange, from the most strongly bound state that a separate search found.", "values": [{"quantity": "barrier", "definition": "The energy of the saddle less that of the adsorbed complex. The path itself starts 0.12 eV above the latter, and no barrier between those two was calculated.", "eV": {"r²SCAN+rVV10": 0.47, "HSE06-D3(BJ)": 0.4, "rev-vdW-DF2": 0.4, "RPBE": 0.16, "ωB97M-V": 0.46}, "agreement": "The slab's 4 methods with dispersion span 0.07 eV, or 15% of r²SCAN+rVV10's value.", "zero_point_term_to_add_eV": {"r²SCAN+rVV10": -0.01}}, {"quantity": "saddle's energy from the gas, for a later part of the step", "definition": "The energy of the saddle less that of the reactants apart. It's negative where the saddle lies below the gas's level.", "eV": {"r²SCAN+rVV10": -0.44, "HSE06-D3(BJ)": -0.53, "rev-vdW-DF2": -0.23, "RPBE": 0.58, "ωB97M-V": -0.46}, "agreement": "The slab's 4 methods with dispersion agree on the sign, and span 0.30 eV, or 68% of r²SCAN+rVV10's value. RPBE, without dispersion, has the opposite sign to r²SCAN+rVV10.", "zero_point_term_to_add_eV": {"r²SCAN+rVV10": 0.03}}, {"quantity": "reverse barrier, for a part of the step", "definition": "The energy of the saddle less that of the path's end.", "eV": {"r²SCAN+rVV10": 0.83, "HSE06-D3(BJ)": 0.75, "rev-vdW-DF2": 0.75, "RPBE": 0.71, "ωB97M-V": 0.83}, "agreement": "The slab's 4 methods with dispersion span 0.08 eV, or 10% of r²SCAN+rVV10's value.", "zero_point_term_to_add_eV": {"r²SCAN+rVV10": -0.01}}, {"quantity": "largest rise", "definition": "Each method's own largest rise from one state to a later one, between the reactants and the products, among the path's states that it calculated. In r²SCAN+rVV10 it's from the path's end to the products apart.", "eV": {"r²SCAN+rVV10": 0.55, "HSE06-D3(BJ)": 0.5, "rev-vdW-DF2": 0.4, "RPBE": 0.58, "ωB97M-V": 0.53}, "agreement": "The slab's 4 methods with dispersion span 0.15 eV, or 27% of r²SCAN+rVV10's value.", "zero_point_term_to_add_eV": {"r²SCAN+rVV10": -0.02}}, {"quantity": "adsorption energy", "definition": "The energy of the adsorbed complex less that of the reactants apart. It's negative where the gas binds. That state is a chemically bound adduct, with Si109–F98 formed. Only places near the reacting sites were searched.", "eV": {"r²SCAN+rVV10": -0.9, "HSE06-D3(BJ)": -0.93, "rev-vdW-DF2": -0.63, "RPBE": 0.42, "ωB97M-V": -0.92}, "agreement": "The slab's 4 methods with dispersion agree on the sign, and span 0.30 eV, or 33% of r²SCAN+rVV10's value. RPBE, without dispersion, has the opposite sign to r²SCAN+rVV10.", "zero_point_term_to_add_eV": {"r²SCAN+rVV10": 0.04}}, {"quantity": "reaction energy", "definition": "The energy of the products apart less that of the reactants apart. It's negative where the step releases energy. The surface after was relaxed from this path's end, and may not be in its lowest form.", "eV": {"r²SCAN+rVV10": -0.71, "HSE06-D3(BJ)": -0.78, "rev-vdW-DF2": -0.61, "RPBE": -0.41, "ωB97M-V": -0.76}, "agreement": "The slab's 4 methods with dispersion agree on the sign, and span 0.17 eV, or 24% of r²SCAN+rVV10's value. RPBE, without dispersion, has the same sign as r²SCAN+rVV10.", "zero_point_term_to_add_eV": {"r²SCAN+rVV10": 0.02}}, {"quantity": "reaction energy before anything leaves", "definition": "The energy of the path's end less that of the reactants apart.", "eV": {"r²SCAN+rVV10": -1.26, "HSE06-D3(BJ)": -1.28, "rev-vdW-DF2": -0.97, "RPBE": -0.14, "ωB97M-V": -1.29}, "agreement": "The slab's 4 methods with dispersion agree on the sign, and span 0.32 eV, or 25% of r²SCAN+rVV10's value. RPBE, without dispersion, has the same sign as r²SCAN+rVV10.", "zero_point_term_to_add_eV": {"r²SCAN+rVV10": 0.04}}, {"quantity": "desorption energy of what leaves", "definition": "The energy of the products apart less that of the path's end. It includes the surface's relaxation afterwards, and no barrier to it was searched for.", "eV": {"r²SCAN+rVV10": 0.55, "HSE06-D3(BJ)": 0.5, "rev-vdW-DF2": 0.36, "RPBE": -0.28, "ωB97M-V": 0.53}, "agreement": "The slab's 4 methods with dispersion agree on the sign, and span 0.19 eV, or 35% of r²SCAN+rVV10's value. RPBE, without dispersion, has the opposite sign to r²SCAN+rVV10.", "zero_point_term_to_add_eV": {"r²SCAN+rVV10": -0.02}}, {"quantity": "energy of the deepest bound state that a separate search found", "definition": "From the reactants apart. The potential proposed it, and DFT relaxed it. The way into it wasn't calculated. In it the exchange is done, and the molecule that is to leave is still adsorbed. It has the bonds La7–F98 2.72, La7–Cl113 3.09, La16–F110 2.64, La19–Cl113 3.10, La27–Cl113 2.90, F92–Si109 1.81, F98–Si109 1.63, Si109–F110 1.62, Si109–F111 1.59 and Si109–Cl112 2.07 Å.", "eV": {"r²SCAN+rVV10": -1.57, "HSE06-D3(BJ)": -1.61, "rev-vdW-DF2": -1.19, "RPBE": -0.06, "ωB97M-V": -1.62}, "agreement": "The slab's 4 methods with dispersion agree on the sign, and span 0.43 eV, or 27% of r²SCAN+rVV10's value. RPBE, without dispersion, has the same sign as r²SCAN+rVV10."}, {"quantity": "rise from that state", "definition": "The energy of the leaving gas and the surface after the step, less that state's. It is the leaving molecule's desorption (with any later settling of the surface), after the exchange, from the most strongly bound state that a separate search found. It matters only if the molecule reaches that state. The other values count from the path's own states.", "eV": {"r²SCAN+rVV10": 0.86, "HSE06-D3(BJ)": 0.84, "rev-vdW-DF2": 0.58, "RPBE": -0.35, "ωB97M-V": 0.86}, "agreement": "The slab's 4 methods with dispersion span 0.28 eV, or 33% of r²SCAN+rVV10's value. RPBE, without dispersion, has the opposite sign to r²SCAN+rVV10."}], "rate_constants": {"about": "log₁₀ of rates in s⁻¹ over one saddle at one site, by harmonic transition-state theory. Each takes its method's energies, and r²SCAN+rVV10's quantum vibrations of the atoms that the zero-point terms cover, with those under 50 cm⁻¹ raised to that. The spread is that of the methods with dispersion. It isn't the whole error, since tunnelling, other paths, anharmonic motion and the other atoms' entropy are left out. None is given where a barrier is too low for the theory, or from a molecule that the method binds by under 3kT. They haven't been checked against measurements, and aren't rates of growth or etching.", "tables": [{"of": "From the gas over the saddle. It's for a free site and an ideal gas at 1 Torr, and holds while adsorbed molecules mostly desorb again. None is given where they would mostly fill the site. That saddle is only a later part's, and an earlier one may lie higher.", "rates": [{"celsius": 150, "log10_per_second": {"r²SCAN+rVV10": 4.6, "HSE06-D3(BJ)": null, "rev-vdW-DF2": 2.1, "RPBE": -7.5, "ωB97M-V": null}}, {"celsius": 250, "log10_per_second": {"r²SCAN+rVV10": 3.8, "HSE06-D3(BJ)": null, "rev-vdW-DF2": 1.7, "RPBE": -6.0, "ωB97M-V": 4.0}}, {"celsius": 350, "log10_per_second": {"r²SCAN+rVV10": 3.2, "HSE06-D3(BJ)": 4.0, "rev-vdW-DF2": 1.5, "RPBE": -5.0, "ωB97M-V": 3.4}, "spread_in_decades": 2.5}]}, {"of": "From the adsorbed complex over the saddle. The molecule can desorb instead, so this doesn't rank gases by how readily they react. That saddle is only a later part's, and an earlier one may lie higher.", "rates": [{"celsius": 150, "log10_per_second": {"r²SCAN+rVV10": 7.1, "HSE06-D3(BJ)": 8.0, "rev-vdW-DF2": 7.9, "RPBE": null, "ωB97M-V": 7.2}, "spread_in_decades": 0.9}, {"celsius": 250, "log10_per_second": {"r²SCAN+rVV10": 8.2, "HSE06-D3(BJ)": 8.9, "rev-vdW-DF2": 8.8, "RPBE": null, "ωB97M-V": 8.3}, "spread_in_decades": 0.7}, {"celsius": 350, "log10_per_second": {"r²SCAN+rVV10": 8.9, "HSE06-D3(BJ)": 9.5, "rev-vdW-DF2": 9.4, "RPBE": null, "ωB97M-V": 9.0}, "spread_in_decades": 0.6}]}, {"of": "Backwards from the path's end over the saddle. The molecule can desorb instead, so this doesn't rank gases by how readily they react. That saddle is only a later part's, and an earlier one may lie higher.", "rates": [{"celsius": 150, "log10_per_second": {"r²SCAN+rVV10": 2.5, "HSE06-D3(BJ)": 3.4, "rev-vdW-DF2": 3.4, "RPBE": null, "ωB97M-V": 2.4}, "spread_in_decades": 1.0}, {"celsius": 250, "log10_per_second": {"r²SCAN+rVV10": 4.3, "HSE06-D3(BJ)": 5.1, "rev-vdW-DF2": 5.1, "RPBE": null, "ωB97M-V": 4.3}, "spread_in_decades": 0.8}, {"celsius": 350, "log10_per_second": {"r²SCAN+rVV10": 5.6, "HSE06-D3(BJ)": 6.2, "rev-vdW-DF2": 6.2, "RPBE": null, "ωB97M-V": 5.5}, "spread_in_decades": 0.7}]}]}, "states": {"about": "All of these are r²SCAN+rVV10's, unless a key names another method. An atom's number is its place in the cell, and a bonded neighbour is any atom within about 1.3 times the sum of the covalent radii, which at a saddle can be a mere contact. Energies count from the surface before the step, with any arriving gas far away. An imaginary wavenumber is from DFT's curvature along a direction that the optimiser's model gave, so its size is a lower limit. A slab's gap and edges are those of the whole thin slab at its k-points, surface states and underside included, so they aren't the material's own. Where a molecule has no bound empty level, its LUMO is a state of its box. The dipole is the whole cell's, and is positive where its positive end is on top.", "in_order": [{"state": "the surface before the step", "is": "a minimum", "lengths_Å": {"F98–La27": 2.37}, "bonded_neighbours_Å": {"La27": "9 F at 2.37 to 2.97", "F98": "La27 2.37, La7 2.42"}, "bader_charges_e": {"La27": 2.39, "F98": -0.79}, "gap_eV": {"r²SCAN+rVV10": 6.93, "HSE06-D3(BJ)": 9.03}, "band_edges_from_the_vacuum_eV": {"r²SCAN+rVV10": {"highest_filled": -8.97, "lowest_empty": -2.04}, "HSE06-D3(BJ)": {"highest_filled": -10.03, "lowest_empty": -1.0}}, "dipole_e_Å": 0.01}, {"state": "the arriving gas", "is": "a molecule of SiCl₂F₂", "lengths_Å": {"Si109–Cl113": 2.01}, "bonded_neighbours_Å": {"Si109": "F110 1.57, F111 1.57, Cl113 2.01, Cl112 2.01", "Cl113": "Si109 2.01"}, "bader_charges_e": {"Si109": 3.23, "Cl113": -0.76}, "homo_lumo_gap_eV": {"r²SCAN+rVV10": 8.04, "HSE06-D3(BJ)": 8.62}}, {"state": "the adsorbed complex", "is": "a minimum off the path, the lowest that was found with the gas whole, which may lie at another site", "energy_eV": -0.9, "lengths_Å": {"Si109–Cl113": 2.09, "Si109–F98": 1.79, "F111–La19": 2.61}, "bonded_neighbours_Å": {"La19": "10 F at 2.39 to 2.97", "F98": "Si109 1.79, La27 2.61, La7 2.62", "Si109": "F110 1.60, F111 1.62, F98 1.79, Cl113 2.09, Cl112 2.10", "F111": "Si109 1.62, La19 2.61", "Cl113": "Si109 2.09, La7 3.26"}, "bader_charges_e": {"La19": 2.4, "F98": -0.87, "Si109": 3.26, "F111": -0.86, "Cl113": -0.75, "sum over the atoms from the gas": 0.05}, "gap_eV": {"r²SCAN+rVV10": 6.08, "HSE06-D3(BJ)": 7.95}, "dipole_e_Å": -0.46, "other_bonds_since_the_reactants": "La7–Cl113, La19–F111 and La27–Cl112 formed"}, {"state": "the path's start", "is": "a minimum", "energy_eV": -0.78, "lengths_Å": {"Cl113–La27": 3.23, "Si109–F98": 1.8, "Si109–Cl113": 2.1, "F98–La27": 2.56}, "other_bonds_since_the_reactants": "La7–F110 and La19–F111 formed"}, {"state": "the saddle", "is": "a saddle", "energy_eV": -0.44, "lengths_Å": {"Cl113–La27": 2.91, "Si109–F98": 1.64, "Si109–Cl113": 2.34, "F98–La27": 3.46}, "angles_deg": {"Si109–Cl113–La27": 108, "F98–La27–Cl113": 49, "Cl113–Si109–F98": 83, "La27–F98–Si109": 107}, "imaginary_wavenumber_per_cm": 40, "bonded_neighbours_Å": {"La27": "8 F at 2.38 to 2.85, Cl113 2.91", "F98": "Si109 1.64, La7 2.56", "Si109": "F110 1.61, F111 1.63, F98 1.64, Cl112 2.03, Cl113 2.34", "Cl113": "Si109 2.34, La27 2.91"}, "bader_charges_e": {"La27": 2.37, "F98": -0.88, "Si109": 3.26, "Cl113": -0.73}, "gap_eV": {"r²SCAN+rVV10": 5.3, "HSE06-D3(BJ)": 7.08}, "dipole_e_Å": -0.45, "other_bonds_since_the_reactants": "La3–F94, La14–F96, La15–F99 and La19–F111 formed"}, {"state": "the path's end", "is": "a minimum", "energy_eV": -1.26, "lengths_Å": {"Cl113–La27": 2.88, "Si109–F98": 1.57, "Si109–Cl113": 3.77, "F98–La27": 5.86}, "bonded_neighbours_Å": {"La27": "8 F at 2.42 to 2.78, Cl113 2.88", "F98": "Si109 1.57", "Si109": "F111 1.56, F98 1.57, F110 1.58, Cl112 2.00", "Cl113": "La27 2.88, La7 3.08, La19 3.12"}, "bader_charges_e": {"La27": 2.36, "F98": -0.86, "Si109": 3.32, "Cl113": -0.74}, "gap_eV": {"r²SCAN+rVV10": 5.97, "HSE06-D3(BJ)": 7.64}, "dipole_e_Å": 0.08, "other_bonds_since_the_reactants": "La3–F110, La7–Cl113 and La19–Cl113 formed, and La7–F98 parted"}, {"state": "the surface after the step", "is": "a minimum", "lengths_Å": {"Cl113–La27": 2.92}, "bonded_neighbours_Å": {"La27": "8 F at 2.42 to 2.80, Cl113 2.92", "Cl113": "La27 2.92, La7 3.07, La19 3.09"}, "bader_charges_e": {"La27": 2.37, "Cl113": -0.75}, "gap_eV": {"r²SCAN+rVV10": 5.94, "HSE06-D3(BJ)": 7.71}, "band_edges_from_the_vacuum_eV": {"r²SCAN+rVV10": {"highest_filled": -8.21, "lowest_empty": -2.27}, "HSE06-D3(BJ)": {"highest_filled": -8.87, "lowest_empty": -1.15}}, "dipole_e_Å": -0.12, "other_bonds_since_the_reactants": "La7–Cl113 and La19–Cl113 formed"}, {"state": "the leaving gas", "is": "a molecule of SiClF₃", "lengths_Å": {"Si109–F98": 1.56}, "bonded_neighbours_Å": {"F98": "Si109 1.56", "Si109": "F111 1.56, F110 1.56, F98 1.56, Cl112 2.00"}, "bader_charges_e": {"F98": -0.85, "Si109": 3.32}, "homo_lumo_gap_eV": {"r²SCAN+rVV10": 8.65, "HSE06-D3(BJ)": 9.19}}]}, "structures": {"about": "Positions in Å of the reacting groups and the atoms that hold them, with the vacuum along +z. The minima and saddles are r²SCAN+rVV10's. The slab is periodic in its plane, so two bonded atoms may be printed a cell apart.", "the path's start": "La3 10.26 -1.20 14.50; La7 6.06 -1.19 14.47; La19 8.35 2.32 14.50; La27 3.96 2.42 14.48; F98 5.76 1.09 15.73; Si109 6.19 1.12 17.48; F110 6.28 -0.48 17.29; F111 7.49 1.96 17.00; Cl112 6.66 1.10 19.50; Cl113 4.43 2.25 17.67", "the saddle": "La3 10.24 -1.16 14.49; La7 6.04 -1.29 14.47; La19 8.38 2.35 14.52; La27 4.05 2.41 14.47; F98 5.64 0.14 16.55; Si109 6.45 1.01 17.69; F110 7.57 -0.14 17.84; F111 7.45 2.06 16.94; Cl112 6.03 1.13 19.67; Cl113 4.77 2.58 17.29", "the path's end": "La3 10.35 -1.40 14.48; La7 6.16 -1.16 14.49; La19 8.31 2.32 14.51; La27 3.97 2.44 14.47; F98 7.46 -1.22 17.44; Si109 8.73 -0.49 18.00; F110 10.01 -0.85 17.15; F111 8.54 1.06 17.93; Cl112 9.04 -1.07 19.89; Cl113 5.93 1.34 16.27", "the deeper bound state": "La7 6.30 -1.15 14.49; La16 4.03 -4.85 14.50; La19 8.32 2.35 14.51; La27 3.99 2.41 14.50; F75 4.27 2.02 12.12; F83 3.68 4.40 13.14; F84 1.88 1.48 13.27; F85 4.25 0.01 13.99; F86 1.96 3.58 15.13; F87 6.17 3.57 14.12; F92 4.22 -1.95 15.78; F97 4.27 5.00 15.53; F98 6.04 -1.84 17.11; F99 2.48 0.92 15.68; Si109 4.58 -2.44 17.49; F110 4.36 -3.96 16.96; F111 4.98 -2.82 18.98; Cl112 2.87 -1.39 17.98; Cl113 6.00 1.34 16.29"}, "notes_on_the_results": {"doubts": ["By the saddle, La14–F96 formed too. The equation doesn't show that, and the energies include it.", "The bond Si109–F98 is already made at the path's start, so the reagent is chemically bound there. No saddle was located for that bond's forming, and in like steps that saddle is often the higher one."]}, "run_times": ["search for a molecule's low forms with the learned potential OrbMol-v2, 2 runs (5 atoms): 11 to 13 s each on 8 vCPUs (AMD EPYC).", "search for the step's paths with the learned potential PET-MAD and D3(BJ) (113 atoms): 5,162 s on 16 vCPUs (AMD EPYC).", "r²SCAN+rVV10 relaxation, with the learned potential PET-MAD choosing the steps, 12 runs (108 to 113 atoms): 36 to 125 s each on 16 vCPUs (AMD EPYC, Intel Xeon).", "r²SCAN+rVV10 single point, with a search for lower electronic states, 15 runs (108 to 113 atoms): 62 to 195 s each on 16 vCPUs (AMD EPYC, Intel Xeon, Intel Xeon 6975P-C).", "r²SCAN+rVV10 relaxation of a molecule in the DFT code, with the learned potential PET-MAD choosing the steps, 3 runs (5 atoms): 18 to 26 s each on 8 vCPUs (AMD EPYC, Intel Xeon).", "r²SCAN+rVV10 single point of a molecule in the DFT code, with a search for lower electronic states, 5 runs (5 atoms): 27 to 66 s each on 8 vCPUs (AMD EPYC, AMD EPYC 9755, Intel Xeon).", "r²SCAN+rVV10 search for saddles and their ends in the DFT code, with the learned potential PET-MAD choosing the steps (113 atoms): 1,564 s on 16 vCPUs (AMD EPYC).", "rev-vdW-DF2 single point of a molecule in the DFT code, with a search for lower electronic states, 4 runs (5 atoms): 20 to 35 s each on 8 vCPUs (AMD EPYC, Intel Xeon).", "RPBE single point of a molecule in the DFT code, with a search for lower electronic states, 4 runs (5 atoms): 12 to 17 s each on 8 vCPUs (AMD EPYC).", "HSE06-D3(BJ) single point of a molecule in the DFT code, with a search for lower electronic states, 4 runs (5 atoms): 28 to 48 s each on 8 vCPUs (AMD EPYC, AMD EPYC 9755, Intel Xeon).", "ωB97M-V single point of a molecule in the DFT code, with a search for lower electronic states, 4 runs (5 atoms): 39 to 103 s each on 8 vCPUs (AMD EPYC, Intel Xeon).", "rev-vdW-DF2 single point, with a search for lower electronic states, 4 runs (108 to 113 atoms): 46 to 99 s each on 16 vCPUs (AMD EPYC).", "RPBE single point, with a search for lower electronic states, 4 runs (108 to 113 atoms): 40 to 88 s each on 16 vCPUs (AMD EPYC).", "HSE06-D3(BJ) single point, with a search for lower electronic states, 2 runs (108 atoms): 15 to 19 s each on one H200.", "ωB97M-V single point, with a search for lower electronic states, 3 runs (108 atoms): 28 to 39 s each on one H200.", "rev-vdW-DF2 single points on 4 structures in the DFT code, with a search for lower electronic states (113 atoms): 561 s on 16 vCPUs (Intel Xeon).", "RPBE single points on 4 structures in the DFT code, with a search for lower electronic states (113 atoms): 266 s on 16 vCPUs (Intel Xeon 6975P-C).", "HSE06-D3(BJ) single points on 4 structures in the DFT code, with a search for lower electronic states (113 atoms): 91 s on one H100.", "ωB97M-V single points on 4 structures in the DFT code, with a search for lower electronic states (113 atoms): 152 s on one H100.", "r²SCAN+rVV10 force constants by finite differences in the DFT code, 5 runs (108 to 113 atoms): 241 to 976 s each on 16 vCPUs (AMD EPYC, AMD EPYC 9755, Intel Xeon).", "r²SCAN+rVV10 force constants by finite differences in the DFT code, 2 runs (5 atoms): 116 to 117 s each on 8 vCPUs (Intel Xeon).", "search for bound states with the learned potential PET-MAD and D3(BJ) (113 atoms): 499 s on 16 vCPUs (AMD EPYC).", "HSE06-D3(BJ) single point, with a search for lower electronic states, 2 runs (108 to 113 atoms): 15 to 21 s each on one H100.", "ωB97M-V single point, with a search for lower electronic states (113 atoms): 40 s on one H100.", "search for low forms with the learned potential PET-MAD and D3(BJ) (108 atoms): 1,321 s on 16 vCPUs (AMD EPYC).", "r²SCAN+rVV10 relaxation of a molecule in the DFT code, with the learned potential OrbMol-v2 choosing the steps, 2 runs (5 atoms): 27 to 32 s each on 16 vCPUs (AMD EPYC)."]}